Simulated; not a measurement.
{"formula": "Ti3VN", "space_group": "Pm-3m", "property": "magnetic ground state among collinear orders", "method": {"name": "r²SCAN", "program": "dft", "known_error": "On metals of V to Ni other than oxides and halides in our tests, it told rightly whether a magnet has a net moment or is an antiferromagnet in 82 of 96, made strong magnets' net moments 14% too large on average, and gave moments to 13 of 22 that have no magnetic order. Its competing phases and elements may have used any of our builds. Put on one zero, their energies agreed within 0.13 meV per atom in nine of ten, but about one magnetic run in fifty ended in another state."}, "notes": ["The moments are spins alone, and a site's is that within a sphere whose radius is about 0.4 of its atom's shortest bond.", "Plain r²SCAN's moments in the antiferromagnetic metals that we tested were about right where the measured ones are large, but 1 to 2 μB too high where those are about 2 μB or less. Plain r²SCAN also gives moments, small or large, to many metals that have no magnetic order."], "caution": "Some of these results are doubtful; see the notes after them.", "structure": {"cell": {"a": 4.113}, "sites": [["Ti", "3c", 0, 0.5, 0.5], ["V", "1a", 0, 0, 0], ["N", "1b", 0.5, 0.5, 0.5]], "relaxed_in": "r²SCAN", "starting_structure": "a calculated one from the Alexandria database"}, "values": {"magnetic_order": "antiferromagnetic", "kind_of_order_is_decided_in_this_method": true, "net_moment_μB_per_formula_unit": 0.0, "site_moments_μB": {"V": [1.71, -1.71]}, "list_of_orders": [{"order": "the ground state's order (spins opposed in all of the V–V pairs at 4.11 Å)", "energy_meV_per_magnetic_atom": -55}, {"order": "spins opposed in 2/3 of the V–V pairs at 4.11 Å", "energy_meV_per_magnetic_atom": -37}, {"order": "parallel spins (1.2 μB on V)", "energy_meV_per_magnetic_atom": 0}, {"order": "spins opposed in 1/3 of the V–V pairs at 4.11 Å (1.1 μB on V)", "energy_meV_per_magnetic_atom": 12.8}]}, "ground_state": {"method": "r²SCAN", "program": "dft", "energy_above_hull_meV_per_atom": 82}, "notes_on_the_results": {"notes": ["By their coarse meshes of k-points, the list's energies can be several meV off.", "Spins are opposed in all of the V–V pairs at 4.11 Å and in none at 5.82 Å. The spins form alternating (111) layers, 2.4 Å apart.", "This is the lowest state found from five collinear starts. The list's distances and energies, per V, are from rougher runs with fewer k-points, on the structure relaxed from parallel spins. With the full k-points, and relaxed only where that promised a gain, this state lies 57 meV per V below parallel spins. Relaxing this order promised next to no gain, so its structure is the one to which the parallel start relaxed. The list leaves out the state without moments, which lies at +37."]}}